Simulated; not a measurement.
{"formula": "Ni2IrSn4", "space_group": "C2/m", "property": "Mössbauer parameters", "of": {"nucleus": "119Sn"}, "method": {"name": "r²SCAN", "program": "dft", "known_error": "In our tests its isomer shifts missed 27 measured ones by 0.12 mm/s on average, and its splittings were typically a quarter off, and too large for tin(II)."}, "notes": ["The parameters are for atoms at rest. Velocities are for the γ ray of 23.87 keV. The splitting has the sign of eQVzz, for the excited level's tabulated quadrupole moment Q of −132 mb (Stone, IAEA, INDC(NDS)-0833, 2021). A site's number counts its element's sites in the structure's order.", "The isomer shift is against CaSnO₃ or SnO₂, from the density at the nucleus by a straight line that is fitted to the measured shifts of 27 sites. How well it ranks similar crystals hasn't been tested.", "Spin–orbit coupling is left out, which can move the gradients at and beside Ir and Sn. In our tests it moved some heavy elements' by next to nothing, and Bi's in Bi₂Se₃ by over half."], "values": {"sites": {"Sn1": {"isomer_shift_mm_per_s": 1.91, "quadrupole_splitting_mm_per_s": 1.57, "Vzz_1e21_V_per_m2": -18.3, "asymmetry": 0.44, "Vzz_axis": "at 14° to its shortest bond (to Ir)"}, "Sn2": {"isomer_shift_mm_per_s": 1.84, "quadrupole_splitting_mm_per_s": 0.86, "Vzz_1e21_V_per_m2": -9.75, "asymmetry": 0.65, "Vzz_axis": "along b"}}, "mean_isomer_shift_mm_per_s": 1.88}, "structure": {"cell": {"a": 12.42, "b": 4.092, "c": 5.299, "beta": 105.16}, "sites": [["Ni", "4i", 0.2195, 0, 0.3372], ["Ir", "2a", 0, 0, 0], ["Sn", "4i", 0.1758, 0, 0.8127], ["Sn", "4i", 0.4251, 0, 0.6764]], "relaxed_in": "r²SCAN", "starting_structure": "a calculated one from the Alexandria database"}, "ground_state": {"method": "r²SCAN", "program": "dft", "energy_above_hull_meV_per_atom": 44, "magnetic_order": "none"}, "notes_on_the_results": {"notes": ["By Löwdin's projections, Sn1's valence shell holds 1.48 s and 2.66 p electrons, of which the p orbital along the axis of Vzz holds 1.02 electrons, and the two across it 0.82 each on average; Sn2's valence shell holds 1.46 s and 2.67 p electrons, of which the p orbital along the axis of Vzz holds 0.96 electrons, and the two across it 0.85 each on average. These counts move charge from anions to cations, so they compare only between sites with like neighbours, and to about 0.03 electron. In our tests such counts followed large changes of a gradient, but not always those of about 10%. In a few test crystals an s electron was worth about +3.6 mm/s of shift, and a p electron −0.4."]}, "run_times": {"this_property": ["r²SCAN single point with electric field gradients, 2 runs (7 atoms): 21 s (1,500 k-points) and 37 s (3,120 k-points) on 16 vCPUs (AMD EPYC).", "r²SCAN single point (7 atoms, 768 k-points): 12 s on 16 vCPUs (AMD EPYC).", "Together these used 19 vCPU-minutes."]}}